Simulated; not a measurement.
{"step": "CHNH* → CNH* + H*", "face": "TaSi₂(10-12)", "about": "Part of a network of reactions for the thermal atomic layer deposition of TaSi2 on itself. The slab was cut from the crystal at rev-vdW-DF2's lattice (a = 4.800, c = 6.586 Å), and is 7.6 Å thick, with its lowest 52% of atoms held and Si outermost. In rev-vdW-DF2 it had the lowest surface energy of 24 endings of 6 low-index faces that aren't polar, each in its smallest cell, at chemical potentials midway between those of the film's equilibria with its two neighbouring solids. In rev-vdW-DF2's tests of this slab with Cl, CO and an adatom, a finer k-mesh than the energies' moved an energy of adsorption by up to 0.009 eV (0.6%), a wider cell (where the site was the same) by 0.01 eV (0.7%), and more held layers by 0.06 eV (3.8%), where the percentages are of those energies' mean size.", "method": "Plane-wave PAW DFT in our DFT code. rev-vdW-DF2 made the structures and vibrations, from starts that learned potentials proposed, and r²SCAN+rVV10, optB88-vdW and RPBE are single points on those structures. optB88-vdW is close kin to rev-vdW-DF2, so their agreement shows little, and RPBE has no dispersion, so it binds large fragments too weakly. A star marks what is adsorbed. Each fragment is alone in its cell on a clean face, where a film that grows is crowded and rough. Energies are electronic, with no zero-point energy unless they say so. The slab is Ta27Si60, with its lowest 45 atoms held, in a cell of 1.53 nm² by 22.5 Å, with a dipole correction. Its k-mesh is 2×2 shifted for structures and 3×3 shifted for energies, which are extrapolated from a Gaussian smearing of 0.2 eV. Each energy had a search for lower electronic states. rev-vdW-DF2's also tested for a magnet, and the other methods have spin only where it found one. Wavenumbers are with the slab held still, so by the reduced mass the stretch of a bond to one of its atoms is too low, by up to about half where that atom is much the lighter. Reactants and products are each at their lowest found, and apart, from runs that aren't among those timed here. Atoms count as bonded within 1.22 times the sum of their covalent radii plus 0.1 Å, and hollows of different stacking aren't told apart.", "search": "The learned potential PET-MAD began 18 scans and 40 guesses with the bonds half made, and refined the lowest, which it also tried at 24 other places. Another learned potential climbed from 32 copies of the lowest tops. DFT tried 2 of the lowest paths, and a lower one may exist. Moves between sites and conformers are taken to be faster than the step. One calculator jumped between all these structures, which is the likely cause of any warning on its trajectory's energy.", "known_errors": ["Against 15 barriers of small molecules on Ru, Rh, Ir and NiAl, derived from measurements (three are those of functionals that match molecular beams, one of them RPBE), the mean absolute error was 0.41 eV (46% of the mean size) in rev-vdW-DF2, 0.50 (55%) in r²SCAN+rVV10, 0.35 (39%) in optB88-vdW and 0.16 (18%) in RPBE. On average rev-vdW-DF2 put the 7 from the gas 0.56 eV (77%) too low, the 5 splittings on the surface 0.29 eV (31%) too low and the 3 recombinations 0.28 eV (22%) too high. In rev-vdW-DF2, 29 differences between them of over 0.2 eV (0.87 on average) were 58% off, and 86% had the right sign. So rev-vdW-DF2 missed our pass mark (0.2 eV and 25%, with differences under 50% off and 85% right in sign). RPBE met it. Trends between faces are barely tested. No measured case had a halogen, a precursor or a large ligand, or was on Mo or a silicide.", "A random 162 steps were searched again on PET-MAD alone, about three times as hard and from another seed. In rev-vdW-DF2 its top was over 0.1 eV lower (about 14% of a typical barrier) in 24, and that much higher in 11. Only 10 of the lower ones were converged saddles that lead to the products, and those were at most 0.5 eV lower.", "As a test of the program alone, VASP made r²SCAN+rVV10 single points on the same structures for 1099 steps of smaller fragments without spin. Its barriers differed from our DFT code's by a mean 0.004 eV (0.6% of their mean size), and by at most 0.03."], "outcome": "The top is a saddle that was converged on DFT's forces, with a negative curvature along its mode. DFT relaxations from its two sides gave the structures before and after it. Those could stop at 0.05 eV/Å, so either may be a shelf and no true minimum.", "top_above_the_reactants_eV": {"rev-vdW-DF2": 1.14, "r²SCAN+rVV10": 1.25, "optB88-vdW": 1.14, "RPBE": 1.16, "range": "0.11 eV, 9% of their mean size (0.11 eV without RPBE)"}, "reaction_energy_eV": {"rev-vdW-DF2": 0.06, "r²SCAN+rVV10": 0.03, "optB88-vdW": 0.06, "RPBE": 0.11, "range": "0.08 eV, of values near zero (0.03 eV without RPBE)", "signs": "too near zero to tell"}, "rates": {"about": "By transition-state theory, at kT/h over the highest in free energy of the top and the two sides, with no tunnelling, diffusion or count of equivalent paths. Where two fragments meet, a constant is per site, and is to be multiplied by both coverages. The adsorbate's atoms vibrate harmonically on a rigid slab, with imaginary modes and those under 50 cm⁻¹ raised to that, which understates the entropy of what is loosely bound.", "°C": [200, 300, 400], "forward": {"rev-vdW-DF2_zero_point_change_to_the_top_eV": -0.17, "rev-vdW-DF2_prefactor_over_the_top_at_300_°C_per_s": "2.5e+13", "log10_rate_constant_per_s": {"rev-vdW-DF2": [3.0, 4.9, 6.2], "r²SCAN+rVV10": [1.9, 4.0, 5.4], "optB88-vdW": [3.0, 4.9, 6.2], "RPBE": [2.7, 4.7, 6.1], "range": [1.1, 0.9, 0.8], "range_without_RPBE": [1.1, 0.9, 0.8]}}, "backward": {"rev-vdW-DF2_zero_point_change_to_the_top_eV": -0.08, "rev-vdW-DF2_prefactor_over_the_top_at_300_°C_per_s": "2.7e+13", "log10_rate_constant_per_s": {"rev-vdW-DF2": [2.6, 4.6, 6.0], "r²SCAN+rVV10": [1.2, 3.4, 5.0], "optB88-vdW": [2.7, 4.6, 6.0], "RPBE": [3.0, 4.9, 6.2], "range": [1.8, 1.5, 1.2], "range_without_RPBE": [1.5, 1.2, 1.0]}}}, "in_rev-vdW-DF2": {"apart": {"CHNH*": "C to 1 Si and 1 Ta; N to 1 Si and 1 Ta", "CNH*": "C to 2 Si and 1 Ta; N to 1 Si and 1 Ta", "H*": "H to 1 Si and 1 Ta"}, "along_the_path": {"before": {"eV_against_the_top_on_the_structures_mesh": -0.77, "parting_C1–H2_Å": 1.1, "bonded": "C to 1 Si and 1 Ta; N to 1 Ta"}, "top": {"eV_against_the_top_on_the_structures_mesh": 0.0, "parting_C1–H2_Å": 1.67, "bonded": "C to 1 Si and 2 Ta; H to 1 Ta; N to 1 Ta"}, "after": {"eV_against_the_top_on_the_structures_mesh": -0.33, "parting_C1–H2_Å": 2.46, "bonded": "C to 1 Si and 2 Ta; H to 1 Si and 1 Ta; N to 1 Ta"}}, "at_the_top": {"bonds_to_the_slab_Å": {"C1–Si(s)": [1.96], "C1–Ta(s)": [2.15, 2.39], "H2–Ta(s)": [1.85], "N3–Ta(s)": [2.08]}, "own_bonds_Å": {"C1–N3": 1.33, "N3–H4": 1.02}, "bader_charge_e": -1.45, "bader_charges_e": {"C1": -0.46, "H2": -0.18, "N3": -1.21, "H4": 0.4}, "work_function_eV": {"clean": 4.94, "with_it": 4.68}, "d_band_centre_of_the_bonded_atoms_when_clean_eV": 0.59, "largest_move_of_a_slab_atom_Å": 1.15, "wavenumbers_cm-1": "914i 190 341 384 421 456 546 628 1099 1319 1628 3393", "structure_Å": "C1 0.00 0.00 0.10; H2 -0.24 1.65 0.12; N3 1.15 -0.23 0.73; H4 1.21 -0.79 1.58; Ta(s) -0.95 1.10 -1.49; Ta(s) 2.05 -0.03 -1.13; Si(s) -1.44 -1.32 -0.05"}}, "notes_on_the_results": {"doubts": ["The top moves an atom of the slab by 1.15 Å, so it doesn't simply lie on the face as that was cut."]}, "run_times": ["a search for a fragment's poses with the learned potential PET-MAD (91 atoms): 152 s on 16 vCPUs (AMD EPYC).", "a search for a step's saddles with the learned potential PET-MAD (91 atoms): 699 s on 16 vCPUs (AMD EPYC).", "rev-vdW-DF2 search for a saddle and its ends in our DFT code, with the learned potential PET-MAD choosing the steps (91 atoms): 848 s on 16 vCPUs (AMD EPYC).", "rev-vdW-DF2 relaxation of a slab in our DFT code (87 atoms): 36 s on 16 vCPUs (AMD EPYC).", "rev-vdW-DF2 single point on a slab in our DFT code, with a search for lower electronic states, 3 runs (87 to 91 atoms): 24 to 279 s each on 16 vCPUs (AMD EPYC).", "r²SCAN+rVV10 single point on a slab in our DFT code, with a search for lower electronic states, 2 runs (87 to 91 atoms): 109 to 150 s each on 16 vCPUs (AMD EPYC).", "optB88-vdW single point on a slab in our DFT code, with a search for lower electronic states, 2 runs (87 to 91 atoms): 45 to 55 s each on 16 vCPUs (AMD EPYC).", "RPBE single point on a slab in our DFT code, with a search for lower electronic states, 2 runs (87 to 91 atoms): 39 to 42 s each on 16 vCPUs (AMD EPYC).", "searches for saddles and their ends with a learned potential, and not DFT (91 atoms): 26 s on one shared H100.", "rev-vdW-DF2 force constants of an adsorbate by finite differences in our DFT code (91 atoms): 375 s on 16 vCPUs (AMD EPYC)."]}